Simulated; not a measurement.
{"molecule": "HfOF2", "what": "How difluorooxohafnium ionises, takes up an electron and breaks into ions, in the gas", "formula": "F2HfO", "about": "Each species is calculated as one molecule in vacuum, in its lowest form found. Molecules are chosen to fill series, and some have never been made.", "series": ["The ions of MOF2, in the gas", "The ions of Hf(O)X2, in the gas", "The ions of HfOFₙ, in the gas", "Ions by the loss of O from MOF2, in the gas", "Ions by the loss of O from Hf(O)X2, in the gas", "Ions by the loss of O from HfOFₙ, in the gas", "Ions by the loss of F from MOF2, in the gas", "Ions by the loss of X from Hf(O)X2, in the gas"], "method": {"program": "PySCF 2.15.1, with density fitting. Our own code converges most of its orbitals, by direct minimisation, moves the atoms, and does some of its sums in a faster order.", "structures": "Relaxed in ωB97X-D3(BJ) and def2-TZVP (def2-SVP on C and H past 12 atoms), with core potentials beyond Kr, and with diffuse s and p functions for an anion. Differences of its forces gave the harmonic vibrations. Hirshfeld's charges and spins rest on spherical, spin-restricted Hartree–Fock atoms in their ground configurations, with fractional fillings.", "search": "A neutral's shapes, conformers and spins were searched with the learned potential OrbMol-v2, and then with DFT. Each ion was relaxed in its likely spins, first in def2-SVP, from the neutral's structure, from forms that the potential proposed and, with up to 8 atoms, from stretched and bent ones. It's the lowest form that any start reached, even if its bonds changed. Other isomers weren't searched for, and may lie lower.", "energies": "Differences of single points on those structures, with all electrons and scalar relativity (X2C), in x2c-TZVPPall with diffuse s, p and d functions (on H, x2c-TZVPall with a diffuse s). Each electronic state is the lowest found in ωB97X-D3(BJ), and the other methods start from it. Open shells are unrestricted, and so is a singlet where that was found to lower it. The main method is ωB97M-V, whose VV10 term is added after convergence, and B2GP-PLYP is a double hybrid. Each species has the spin that is lowest in ωB97M-V, unless all three other functionals put another lower. PBE0, and r²SCAN more so, tend to spread a hole or an extra electron too widely, which makes such ions too stable. An anion counts only if it holds its electron, in ωB97M-V and at its own structure, since the energy of one that doesn't depends on the basis.", "CCSD(T)": "On BHandHLYP's determinant of the same state, in x2c-QZVPPall with diffuse s to f functions (on H, x2c-TZVPPall with diffuse s and p). The empty orbitals are cut to the natural ones with fillings over about 10⁻⁴, and MP2 adds the rest. The valence is correlated, with the outer core of groups 1 to 12 and the filled d shell of groups 13 and 14. It isn't extrapolated to a complete basis.", "shared_terms": "Every method's value includes the same spin–orbit shift, from two-component X2C with Boettger's screening, in a split-valence basis, with 30% exact and 70% non-collinear Slater exchange, whose spin part is scaled where a transition metal's spin would otherwise change. In tests that scaling itself lowered a state by up to 0.14 eV (2% of an ionisation energy), and which states had it isn't recorded. The shift can also miss much of a degenerate level's lowering, which matters most in small radicals of heavy metals. Adiabatic values and thresholds are for 0 K, with the same unscaled zero-point energies. Vertical ones have none. An affinity is positive where the anion lies below the neutral.", "neutrals_whose_search_was_refined_in_PBE0-D3(BJ)_in_dft": ["HfF2"]}, "checks_against_measurements": ["On 24 measured vertical ionisation energies of transition metals' compounds (d⁰ and d¹⁰ halides and oxides, metallocenes and two carbonyls), ωB97M-V is off by a mean of 0.22 eV (2.3%), which passes the limit of 5% that was set beforehand, as do its trends. It had no case like this one, so this counts as unchecked.", "On 23 measured adiabatic ionisation energies of transition metals' compounds (small oxides, carbonyls, Cp compounds and three monofluorides), ωB97M-V is off by a mean of 0.22 eV (2.9%), which passes the limit of 5% that was set beforehand, as do its trends. It had no case like this one, so this counts as unchecked.", "On 36 measured adiabatic electron affinities of transition metals' compounds (mostly oxides and carbonyls, with only two halides), ωB97M-V is off by a mean of 0.20 eV (9.8%), which passes the limit of 12% that was set beforehand, as do its trends. It had no case like this one, so this counts as unchecked.", "On 14 measured vertical detachment energies (two thirds of them of metal halides' closed-shell anions), ωB97M-V is off by a mean of 0.13 eV (2.7%), but that is too few to judge. It gave no value for 1 more. Its mean signed error is -2.0%, and its largest is 0.22 eV. Its differences between related molecules are 17% off, and 5 of the 5 that are clearly not zero have the right sign. The other methods' mean errors are PBE0-D3(BJ) 11.1% on 14, r²SCAN-D4 15.0% on 14, B2GP-PLYP-D3(BJ) 5.4% on 14, CCSD(T) 1.2% on 14.", "On 16 measured thresholds of dissociative ionisation (of halomethanes, three hydrides and three carbonyls), ωB97M-V is off by a mean of 0.25 eV (2.1%), which passes the limit of 3% that was set beforehand, as do its trends. It had no case like this one, so this counts as unchecked.", "Vertical affinities and the other thresholds have no check of their own."], "check_of_the_search": "120 of these molecules, of up to 25 atoms, were drawn at random and calculated again from other starts, with twice the search. Of 63 main-group ones, 59 kept their ionisation energies and adiabatic affinity within 0.05 eV (about 0.5% of an ionisation energy), and in 1 a value changed by over 0.2 eV or only one search found the ion. Of 57 with a transition metal, 54 kept their ionisation energies and adiabatic affinity within 0.05 eV (about 0.5% of an ionisation energy), and in none a value changed by over 0.2 eV or only one search found the ion.", "check_in_a_second_code": "Psi4 1.11 repeated ωB97M-V's single points for 56 small molecules drawn at random, from its own first guess and with no search for the electronic state. Of 99 adiabatic ionisation energies and affinities, 88 agree within 0.02 eV (about 0.2% of an ionisation energy, or 1% of an affinity), and 9 differ by over 0.1 eV. In 8 of those Psi4's total energies are the higher, as they would be if it stopped in a higher state. The median difference is 0.3 meV. ", "ionisation": {"vertical_ionisation_energy": {"eV": {"ωB97M-V": 10.98, "PBE0-D3(BJ)": 10.9, "r²SCAN-D4": 10.86, "B2GP-PLYP-D3(BJ)": 11.22, "CCSD(T)": 11.22}, "agreement": "They agree on its sign, and span 0.36 eV (3% of ωB97M-V's).", "of_which_eV": {"spin–orbit": 0.0}}, "adiabatic_ionisation_energy": {"eV": {"ωB97M-V": 10.18, "PBE0-D3(BJ)": 10.12, "r²SCAN-D4": 10.11, "B2GP-PLYP-D3(BJ)": 10.38, "CCSD(T)": 10.37}, "agreement": "They agree on its sign, and span 0.27 eV (3% of ωB97M-V's).", "of_which_eV": {"zero-point": 0.0, "spin–orbit": 0.0}}, "the_ion's_relaxation_from_the_neutral's_structure_in_ωB97M-V_eV": -0.79, "the_orbital_that_is_emptied_in_ωB97M-V": {"percent_on": {"O 2p": 81, "Hf 5d": 11, "F 2p": 6}, "rms_radius_Å": 1.2, "without_that_electron_it_is_a": "doublet"}}, "attachment": {"vertical_electron_affinity": {"eV": {"ωB97M-V": 1.8, "PBE0-D3(BJ)": 1.93, "r²SCAN-D4": 1.94, "B2GP-PLYP-D3(BJ)": 1.85, "CCSD(T)": 1.86}, "agreement": "They agree on its sign, and span 0.14 eV (8% of ωB97M-V's).", "of_which_eV": {"spin–orbit": 0.0}}, "adiabatic_electron_affinity": {"eV": {"ωB97M-V": 1.86, "PBE0-D3(BJ)": 1.96, "r²SCAN-D4": 1.98, "B2GP-PLYP-D3(BJ)": 1.94, "CCSD(T)": 1.97}, "agreement": "They agree on its sign, and span 0.12 eV (6% of ωB97M-V's).", "of_which_eV": {"zero-point": 0.01, "spin–orbit": -0.01}}, "anion's_vertical_detachment_energy": {"eV": {"ωB97M-V": 2.01, "PBE0-D3(BJ)": 2.12, "r²SCAN-D4": 2.11, "B2GP-PLYP-D3(BJ)": 2.03, "CCSD(T)": 2.06}, "agreement": "They agree on its sign, and span 0.11 eV (5% of ωB97M-V's).", "of_which_eV": {"spin–orbit": 0.0}}, "the_ion's_relaxation_from_the_neutral's_structure_in_ωB97M-V_eV": -0.05, "the_extra_electron's_orbital_in_the_relaxed_anion_in_ωB97M-V": {"percent_on": {"Hf 6s": 49, "Hf 5d": 29, "beyond the free atoms' filled and partly filled shells": 19}, "rms_radius_Å": 1.9, "without_that_electron_it_is_a": "singlet"}}, "breaking": {"a_threshold_is": "The least energy that an electron has to bring, for two parts at rest in their lowest forms. An ion can appear later than that, since no barrier or rate of breaking is calculated, and attachment happens only at the molecule's resonances, which aren't calculated either. A negative threshold means that the step gives out energy. To break a bond into neutrals or an ion pair, an electron usually has to excite the molecule first, which can take several eV more than the energy given. Only the breaks that are listed were calculated, and another, such as one within a ligand or the loss of H2 or HX, may need less.", "breaks": [{"parts": [{"species": "HfF2", "name": "hafnium difluoride", "spins": {"HfF2": "singlet", "HfF2⁺": "doublet", "HfF2⁻": "doublet"}, "in_ωB97M-V_eV": {"adiabatic ionisation energy": 7.78, "adiabatic electron affinity": 0.79}}, {"species": "O", "name": "oxygen atom", "spins": {"O": "triplet", "O⁺": "quartet", "O⁻": "doublet"}, "in_ωB97M-V_eV": {"adiabatic ionisation energy": 13.79, "adiabatic electron affinity": 1.47}}], "thresholds": [{"bond dissociation energy at 0 K": "HfOF2 → HfF2 + O", "eV": {"ωB97M-V": 6.73, "PBE0-D3(BJ)": 6.86, "r²SCAN-D4": 7.1, "B2GP-PLYP-D3(BJ)": 6.92, "CCSD(T)": 6.74}, "agreement": "They agree on its sign, and span 0.37 eV (5% of ωB97M-V's).", "of_which_eV": {"zero-point": -0.08, "spin–orbit": 0.0}}, {"dissociative ionisation": "e⁻ + HfOF2 → HfF2⁺ + O + 2 e⁻", "eV": {"ωB97M-V": 14.5, "PBE0-D3(BJ)": 14.38, "r²SCAN-D4": 14.59, "B2GP-PLYP-D3(BJ)": 14.6, "CCSD(T)": 14.6}, "agreement": "They agree on its sign, and span 0.22 eV (2% of ωB97M-V's).", "of_which_eV": {"zero-point": -0.06, "spin–orbit": 0.03}, "dissociation_energy_of_HfOF2⁺_into_these_in_ωB97M-V_eV": 4.32}, {"dissociative ionisation": "e⁻ + HfOF2 → HfF2 + O⁺ + 2 e⁻", "eV": {"ωB97M-V": 20.51, "PBE0-D3(BJ)": 20.69, "r²SCAN-D4": 20.79, "B2GP-PLYP-D3(BJ)": 20.56, "CCSD(T)": 20.25}, "agreement": "They agree on its sign, and span 0.54 eV (3% of ωB97M-V's).", "of_which_eV": {"zero-point": -0.08, "spin–orbit": 0.0}, "dissociation_energy_of_HfOF2⁺_into_these_in_ωB97M-V_eV": 10.33}, {"dissociative attachment": "e⁻ + HfOF2 → HfF2⁻ + O", "eV": {"ωB97M-V": 5.93, "PBE0-D3(BJ)": 5.94, "r²SCAN-D4": 6.25, "B2GP-PLYP-D3(BJ)": 6.08, "CCSD(T)": 5.97}, "agreement": "They agree on its sign, and span 0.32 eV (5% of ωB97M-V's).", "of_which_eV": {"zero-point": -0.1, "spin–orbit": -0.03}, "dissociation_energy_of_HfOF2⁻_into_these_in_ωB97M-V_eV": 7.79}, {"dissociative attachment": "e⁻ + HfOF2 → HfF2 + O⁻", "eV": {"ωB97M-V": 5.26, "PBE0-D3(BJ)": 5.49, "r²SCAN-D4": 5.61, "B2GP-PLYP-D3(BJ)": 5.54, "CCSD(T)": 5.35}, "agreement": "They agree on its sign, and span 0.35 eV (7% of ωB97M-V's).", "of_which_eV": {"zero-point": -0.08, "spin–orbit": 0.0}, "dissociation_energy_of_HfOF2⁻_into_these_in_ωB97M-V_eV": 7.12}, {"ion pair": "e⁻ + HfOF2 → HfF2⁺ + O⁻ + e⁻", "eV": {"ωB97M-V": 13.03, "PBE0-D3(BJ)": 13.01, "r²SCAN-D4": 13.1, "B2GP-PLYP-D3(BJ)": 13.22, "CCSD(T)": 13.21}, "agreement": "They agree on its sign, and span 0.21 eV (2% of ωB97M-V's).", "of_which_eV": {"zero-point": -0.06, "spin–orbit": 0.03}}]}, {"parts": [{"species": "HfOF", "name": "fluorooxohafnium", "spins": {"HfOF": "doublet", "HfOF⁺": "singlet", "HfOF⁻": "singlet"}, "in_ωB97M-V_eV": {"adiabatic ionisation energy": 7.75, "adiabatic electron affinity": 1.91}}, {"species": "F", "name": "fluorine atom", "spins": {"F": "doublet", "F⁺": "triplet", "F⁻": "singlet"}, "in_ωB97M-V_eV": {"adiabatic ionisation energy": 17.43, "adiabatic electron affinity": 3.34}}], "thresholds": [{"bond dissociation energy at 0 K": "HfOF2 → HfOF + F", "eV": {"ωB97M-V": 6.39, "PBE0-D3(BJ)": 6.15, "r²SCAN-D4": 6.3, "B2GP-PLYP-D3(BJ)": 6.28, "CCSD(T)": 6.34}, "agreement": "They agree on its sign, and span 0.24 eV (4% of ωB97M-V's).", "of_which_eV": {"zero-point": -0.05, "spin–orbit": 0.02}}, {"dissociative ionisation": "e⁻ + HfOF2 → HfOF⁺ + F + 2 e⁻", "eV": {"ωB97M-V": 14.13, "PBE0-D3(BJ)": 14.0, "r²SCAN-D4": 14.14, "B2GP-PLYP-D3(BJ)": 14.07, "CCSD(T)": 14.08}, "agreement": "They agree on its sign, and span 0.14 eV (1% of ωB97M-V's).", "of_which_eV": {"zero-point": -0.04, "spin–orbit": 0.01}, "dissociation_energy_of_HfOF2⁺_into_these_in_ωB97M-V_eV": 3.95}, {"dissociative ionisation": "e⁻ + HfOF2 → HfOF + F⁺ + 2 e⁻", "eV": {"ωB97M-V": 23.82, "PBE0-D3(BJ)": 23.58, "r²SCAN-D4": 23.83, "B2GP-PLYP-D3(BJ)": 23.65, "CCSD(T)": 23.67}, "agreement": "They agree on its sign, and span 0.25 eV (1% of ωB97M-V's).", "of_which_eV": {"zero-point": -0.05, "spin–orbit": 0.02}, "dissociation_energy_of_HfOF2⁺_into_these_in_ωB97M-V_eV": 13.63}, {"dissociative attachment": "e⁻ + HfOF2 → HfOF⁻ + F", "eV": {"ωB97M-V": 4.47, "PBE0-D3(BJ)": 4.43, "r²SCAN-D4": 4.72, "B2GP-PLYP-D3(BJ)": 4.46, "CCSD(T)": 4.31}, "agreement": "They agree on its sign, and span 0.41 eV (9% of ωB97M-V's).", "of_which_eV": {"zero-point": -0.06, "spin–orbit": 0.03}, "dissociation_energy_of_HfOF2⁻_into_these_in_ωB97M-V_eV": 6.33}, {"dissociative attachment": "e⁻ + HfOF2 → HfOF + F⁻", "eV": {"ωB97M-V": 3.05, "PBE0-D3(BJ)": 2.93, "r²SCAN-D4": 3.02, "B2GP-PLYP-D3(BJ)": 2.92, "CCSD(T)": 3.0}, "agreement": "They agree on its sign, and span 0.13 eV (4% of ωB97M-V's).", "of_which_eV": {"zero-point": -0.05, "spin–orbit": 0.02}, "dissociation_energy_of_HfOF2⁻_into_these_in_ωB97M-V_eV": 4.91}, {"ion pair": "e⁻ + HfOF2 → HfOF⁺ + F⁻ + e⁻", "eV": {"ωB97M-V": 10.8, "PBE0-D3(BJ)": 10.78, "r²SCAN-D4": 10.85, "B2GP-PLYP-D3(BJ)": 10.71, "CCSD(T)": 10.74}, "agreement": "They agree on its sign, and span 0.14 eV (1% of ωB97M-V's).", "of_which_eV": {"zero-point": -0.04, "spin–orbit": 0.01}}]}], "notes": ["In ωB97M-V the lowest dissociative ionisation here is e⁻ + HfOF2 → HfOF⁺ + F + 2 e⁻, at 14.13 eV. It's the lowest in the other methods too.", "In ωB97M-V the lowest dissociative attachment here is e⁻ + HfOF2 → HfOF + F⁻, at 3.05 eV. It's the lowest in the other methods too."]}, "structures": [{"species": "HfOF2", "spin": "singlet", "starts_relaxed": {"by the learned potential": 16, "by DFT": 5}, "in_ωB97X-D3(BJ)": {"parts": [{"part": "Hf", "count": 1, "Hirshfeld_charge_e": 1.12}, {"part": "O", "count": 1, "distances_Å": {"Hf–O": 1.754}, "Hirshfeld_charge_e": -0.51}, {"part": "F", "count": 2, "distances_Å": {"Hf–F": 1.941}, "Hirshfeld_charge_e": -0.3}], "angles_degrees": {"F–Hf–F": [120], "F–Hf–O": [113]}, "zero_point_energy_eV": 0.166, "harmonic_wavenumbers_cm⁻¹": "84 172 233 615 615 955", "atoms_Å": "Hf 0.000 0.000 0.000; O -0.415 1.077 -1.321; F 0.842 0.918 1.488; F 0.705 -1.704 -0.605"}}, {"species": "HfOF2⁺", "spin": "doublet", "⟨S²⟩_in_ωB97M-V": 0.76, "starts_relaxed": {"by the learned potential": 20, "by DFT": 8}, "in_ωB97X-D3(BJ)": {"parts": [{"part": "Hf", "count": 1, "Hirshfeld_charge_e": 1.49, "Hirshfeld_spin": 0.05}, {"part": "O", "count": 1, "distances_Å": {"Hf–O": 1.936}, "Hirshfeld_charge_e": -0.13, "Hirshfeld_spin": 0.93}, {"part": "F", "count": 2, "distances_Å": {"Hf–F": 1.849}, "Hirshfeld_charge_e": -0.18, "Hirshfeld_spin": 0.01}], "angles_degrees": {"F–Hf–F": [115], "F–Hf–O": [109]}, "zero_point_energy_eV": 0.162, "harmonic_wavenumbers_cm⁻¹": "114 167 170 704 723 741", "atoms_Å": "Hf 0.000 0.000 0.000; O -0.413 1.180 -1.478; F 1.003 0.933 1.242; F 0.822 -1.516 -0.668"}}, {"species": "HfOF2⁻", "spin": "doublet", "⟨S²⟩_in_ωB97M-V": 0.75, "starts_relaxed": {"by the learned potential": 20, "by DFT": 8}, "in_ωB97X-D3(BJ)": {"parts": [{"part": "Hf", "count": 1, "Hirshfeld_charge_e": 0.33, "Hirshfeld_spin": 0.97}, {"part": "O", "count": 1, "distances_Å": {"Hf–O": 1.794}, "Hirshfeld_charge_e": -0.62, "Hirshfeld_spin": 0.0}, {"part": "F", "count": 2, "distances_Å": {"Hf–F": 1.983}, "Hirshfeld_charge_e": -0.36, "Hirshfeld_spin": 0.01}], "angles_degrees": {"F–Hf–F": [112], "F–Hf–O": [112]}, "zero_point_energy_eV": 0.153, "harmonic_wavenumbers_cm⁻¹": "123 170 217 538 543 874", "atoms_Å": "Hf 0.000 0.000 0.000; O -0.251 1.135 -1.366; F 0.972 0.850 1.505; F 0.850 -1.694 -0.583"}}], "run_times": ["search over shapes, conformers and spins, with the learned potential OrbMol-v2, 2 runs (3 to 4 atoms): 10 to 12 s each on 4 vCPUs (AMD EPYC).", "ωB97X-D3(BJ) relaxations of a neutral species, with its vibrations, and its single points in four functionals and with spin–orbit coupling, and its ions at that structure, its Hartree–Fock orbitals and its dipole in small fields, in PySCF, 5 runs (1 to 4 atoms): 14 to 397 s each on 4 vCPUs (AMD EPYC).", "CCSD(T) in a quadruple-zeta basis, in PySCF, 12 runs (3 to 4 atoms): 37 to 583 s each on 8 vCPUs (AMD EPYC, Intel Xeon).", "search over the ions' shapes, conformers and spins, with the learned potential OrbMol-v2, 3 runs (3 to 4 atoms): 13 to 18 s each on 4 vCPUs (AMD EPYC, Intel Xeon).", "ωB97X-D3(BJ) relaxations of a cation, with its vibrations, and its single points in four functionals and with spin–orbit coupling, in PySCF, 5 runs (1 to 4 atoms): 7 to 313 s each on 4 vCPUs (AMD EPYC).", "ωB97X-D3(BJ) relaxations of an anion, with its vibrations, and its single points in four functionals and with spin–orbit coupling, in PySCF, 5 runs (1 to 4 atoms): 10 to 380 s each on 4 vCPUs (AMD EPYC).", "CCSD(T) in a quadruple-zeta basis, in PySCF, 6 runs (1 atoms): 5 to 10 s each on 4 vCPUs (AMD EPYC)."]}